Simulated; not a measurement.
{"formula": "Cu2HgSnTe2Se2", "space_group": "C2", "property": "point defect", "of": {"defect": "Cu vacancy"}, "method": {"name": "HSE06 supercell at one k-point, with the atoms held where r²SCAN+rVV10 left them after a search in PBEsol, and corrected for its size", "program": "VASP 6.6.1, with our DFT code for the band gap and the permittivities, and pydefect 0.10.1 for the correction", "known_error": "This sort of defect wasn't checked systematically, but donors' levels deeper than 0.1 eV were 0.3 eV from measured ones on average, and anion vacancies' 0.5 eV; those tests had no host whose gap r²SCAN closes."}, "notes": ["Charges from +1 to −1 were calculated, in a supercell of 48 atoms whose images lie 11.2 Å apart. There, at one mean-value k-point, away from Γ, VASP relaxed six defect structures with PBEsol, and then, with r²SCAN+rVV10, the best at each charge that the defect held. A relaxation stops, often at its first step in the second functional, once it is predicted to gain under 4 meV more in the first or 8 meV in the second, and that gain is counted. One that runs out of steps may have up to 50 meV left. The size correction (after Kumagai and Oba) uses a static permittivity of 17 to 20 by axis, from our DFT code's perturbation theory with r²SCAN. That functional gives this crystal next to no gap, so the permittivity is a rough one, from a coarse k-mesh that avoids the points of high symmetry.", "A shallow level's depth isn't the hybrid's own, since the model takes its mass and permittivity from the study in r²SCAN.", "The remaining notes are on the crystal's structure and ground state.", "r²SCAN+rVV10 puts Cu's and Ag's filled d levels too high, so such a compound's gap is typically 0.6 to 1.1 eV too narrow, and can close."], "caution": "Some of these results are doubtful; see the notes after them.", "structure": {"cell": {"a": 13.254, "b": 6.028, "c": 6.018, "beta": 116.4}, "sites": [["Cu", "4c", 0.2499, 0, 0.2766], ["Hg", "2a", 0, 0.4976, 0], ["Sn", "2b", 0, 0.0284, 0.5], ["Te", "4c", 0.1451, 0.7609, 0.8873], ["Se", "4c", 0.14, 0.2514, 0.3918]], "relaxed_in": "r²SCAN+rVV10", "starting_structure": "a calculated one from the Open Quantum Materials Database"}, "values": {"host_band_gap_eV": 0.37, "stable_charges": [0, -1], "transition_levels": [{"charges": "0/-1", "above_valence_band_eV": 0.04, "below_conduction_band_eV": 0.33, "kind": "shallow acceptor"}]}, "ground_state": {"method": "r²SCAN+rVV10", "program": "our DFT code", "energy_above_hull_meV_per_atom": 23, "magnetic_order": "none"}, "notes_on_the_results": {"notes": ["VASP then ran HSE06 on two of the defect's structures and on the perfect cell, with the atoms held. Those are the states that were stable in r²SCAN or might become so, and the hybrid hasn't tested any other charge. The valence-band top is the perfect cell's highest level, moved by r²SCAN's step from its k-point to the true top, and the gap of 0.4 eV is HSE06's by our DFT code. Spin–orbit coupling is left out, and may narrow that gap by up to a few tenths of an eV.", "As the Fermi level rises through the gap, the defect's charge goes from 0 to −1. (0/−1) is shallow: no deeper state of its hole was found, and a hydrogen-like model with a calculated band mass of 1.1 free-electron masses binds it by roughly 0.044 eV. No positive state was found to be stable in the gap.", "Counting from the valence-band top, the study from r²SCAN+rVV10's energies, in the same gap, has (0/−1) shallow, about 0.044 eV from the valence-band top by a hydrogen-like model.", "At a charge of −1, its 2 nearest Se (at first 2.40 Å away) move about 0.1 Å inwards, and its 2 nearest Te (at first 2.57 Å away) move about 0.2 Å inwards.", "In HSE06 some of the charge is in a band at a charge of 0, so that state is left out.", "These further numbers aren't settled. A state at a charge of 0 isn't counted, since some of the charge is in a band. If it is counted, then by HSE06's own states, at 0 and −1, (0/−1) lies 0.00 eV above the valence-band top. The energy of so spread a hole depends on the cell. At its one k-point, the perfect crystal's highest filled level lies 0.16 eV below the valence-band top, and the hole gains up to 0.10 eV by exchange with itself.", "With so narrow a gap in r²SCAN the bands are far from parabolic, so the band mass is rough, and so is a shallow level's depth.", "In r²SCAN+rVV10 the crystal's bands meet or nearly do, so its step to the valence-band top is rough."]}, "run_times": {"this_property": ["Our DFT code, r²SCAN single point, 2 runs (8 atoms): 18 s (50 k-points) and 82 s (432 k-points) on 4 vCPUs (Intel Xeon Platinum 8488C).", "Our DFT code, r²SCAN single point with band energies, 3 runs (8 atoms): from 15 s (5×5×5 k-mesh, bands at 4 k-points) to 2.2 min (200 k-points, bands at 296 k-points) on 4 vCPUs (Intel Xeon), summing to 2.8 min.", "Our DFT code, r²SCAN single point with band energies (8 atoms, 200 k-points, bands at 10 k-points): 6 s on 16 vCPUs (AMD EPYC).", "Our DFT code, HSE06 single point with band energies, 3 runs (8 atoms, 75 k-points): from 2.5 min (bands at 2 k-points) to 3.4 min (bands at 5 k-points) on 16 vCPUs (AMD EPYC), summing to 8.8 min.", "Our DFT code, HSE06 single point (8 atoms, 75 k-points): 73 s on 16 vCPUs (AMD EPYC).", "Our DFT code, r²SCAN DFPT permittivity and Born charges with their ground state (8 atoms, 42 k-points): 3.0 min on 16 vCPUs (AMD EPYC).", "Our DFT code, r²SCAN DFPT Γ-point phonons with their ground state (8 atoms, 42 k-points): 78 min on 4 vCPUs (Intel Xeon 6975P-C).", "pydefect, finite-size charge corrections, 6 runs: 1 to 3 s each on 4 vCPUs, summing to 12 s.", "Its runs, timed or not, include those on the perfect crystal, and the semilocal search for the defect's structures."]}}